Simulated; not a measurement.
{"formula": "La2ZnPtO6", "space_group": "P2_1/c", "property": "vacancy", "of": {"defect": "Pt vacancy", "ends_as": "Zn on Pt's site beside a vacancy of Zn", "charge": 0}, "method": {"name": "r²SCAN supercell, relaxed in a fixed cell", "program": "dft", "known_error": "In 25 pure metals the vacancy's energy was 0.3 eV from the measured one on average and up to 1.1 eV off, and five vacancies other than O's in compounds with a gap were 0.2 to 1.1 eV too low; no alloy or metallic compound was checked, and of magnetic compounds only two oxides, whose O vacancies were 0.3 and 0.9 eV too high."}, "notes": ["It is in a supercell of 80 atoms that repeats every 11.2 Å.", "In the compound the chemical potential of Pt is at most its element's, and wherever it is lower, the vacancy costs less by as much.", "Only the neutral defect was calculated, though in a crystal with a gap a charged one may cost less.", "The values leave out spin–orbit coupling.", "The remaining notes are on the crystal's structure and ground state.", "The gap of an oxide of Zn, Cd, In or tetravalent Sn in r²SCAN is often half the real one."], "caution": "Some of these results are doubtful; see the notes after them.", "structure": {"cell": {"a": 5.591, "b": 5.7, "c": 9.703, "beta": 125.19}, "sites": [["La", "4e", 0.2607, 0.0494, 0.7495], ["Zn", "2a", 0, 0, 0], ["Pt", "2d", 0.5, 0, 0.5], ["O", "4e", 0.1648, 0.0213, 0.2525], ["O", "4e", 0.2553, 0.7037, 0.0464], ["O", "4e", 0.3462, 0.2106, 0.0475]], "relaxed_in": "r²SCAN", "starting_structure": "a calculated one from the Open Quantum Materials Database"}, "values": {"formation_energy_with_its_atom_put_in_its_element_eV": 4.2, "the_same_with_no_atom_moved_eV": 7.71, "element_as": "fcc Pt (space group Fm-3m)", "change_of_net_moment_muB": null}, "ground_state": {"method": "r²SCAN", "program": "dft", "energy_above_hull_meV_per_atom": 0, "magnetic_order": "none"}, "notes_on_the_results": {"notes": ["Relaxing moves the nearest atoms: 6 O by between 0.15 Å inwards and 0.10 Å outwards. One Zn atom moves into the empty site and leaves its own, so the defect is an antisite beside a vacancy of Zn. The distances that shorten by 0.4 Å or more, to under 3.6 Å, are 1 La–Zn from 6.44 to 3.14 Å, 1 La–Zn from 6.41 to 3.29 Å, 1 La–Zn from 6.76 to 3.38 Å, 1 O–Zn from 5.98 to 1.98 Å, 1 La–Zn from 6.87 to 3.60 Å, 1 O–Zn from 4.70 to 2.08 Å and 3 more, which may include new bonds.", "It has no moment. A state with 3.6 μB lies 0.10 eV lower in this cell. It was set aside, since it lies higher once each has its estimated correction for band filling. That estimate is rough for such a vacancy, so its moment is unsure. The crystal's gap in r²SCAN is 2.10 eV, and the vacancy leaves 4.0 holes in the valence band or near it. Electrons or holes crowd the band of so small a cell, and an estimate of that, 0.59 eV, has been taken off the energy. Even so, the vacancy's energy can lie 0.5 eV from a lone one's.", "Many real oxides, nitrides and halides trap a hole on one or two anions beside a cation's vacancy, and a functional without exact exchange tends to spread it. So such a vacancy's empty levels may lie much deeper in the gap, and nothing here shows that it is a shallow acceptor.", "One La lies 6.4 Å away, about as far as the supercell reaches, yet its bond to one O, which is 4.7 Å from the defect, goes from 2.79 to 2.69 Å. So the distortion may be that of the defect and its copies together, and a lone one's may differ. Those distances are from the nearer of the moved atom's old and new sites. A learned potential (PET-OMat) gave DFT its first guess. It also pushed the atoms around this vacancy to look for other minima, and the lowest that it reached in that way led DFT to a higher form. Nine further starting structures for DFT had a new bond or two between the vacancy's anions, or one anion moved into the empty site. Those gave no clearly lower form. The potential also relaxed nearby atoms of other elements into the empty site. Only its lowest result was a further starting structure for DFT, with one Zn moved in from 4.0 Å away. That led to the lowest form. No run began with a new bond between the anions around the site that the Zn left, which might lower the form with the moved Zn. A form with the site still empty could persist behind a barrier, which wasn't calculated. Such a search can miss a still lower form. Also relaxed: the same site from its first guess, 0.73 eV higher (its largest move is La's 0.31 Å); the same site from a pushed guess, 1.86 eV higher (its largest move is O's 0.93 Å and its shortest new contact is O–O at 1.48 Å); the same site from a starting structure with bonded anions, 1.88 eV higher (its largest move is O's 0.80 Å and its shortest new contact is O–O at 1.48 Å); the same site from a starting structure with bonded anions, 1.94 eV higher; the same site from a starting structure with bonded anions, 1.96 eV higher; the same site from a starting structure with bonded anions, 2.09 eV higher; the same site from a starting structure with an anion in the empty site, 2.15 eV higher; the same site from a starting structure with bonded anions, 2.48 eV higher; the same site from a starting structure with bonded anions, 3.38 eV higher. Part of that comparison is only on the relaxation's coarser k-points."]}, "run_times": {"this_property": ["The learned potential PET-OMat, relaxations of a supercell with a vacancy (79 atoms, 1 defect position): 43 s on 16 vCPUs (Intel Xeon).", "r²SCAN relaxation in a fixed cell, 19 runs (79 atoms, 6 k-points): from 29 s (5 steps) to 1.9 min (spin-polarised, 11 steps) on 16 vCPUs (AMD EPYC), summing to 18 min.", "r²SCAN single point, 28 runs (79 atoms): from 17 s (6 k-points) to 44 s (6 k-points, spin-polarised) on 16 vCPUs (AMD EPYC), summing to 16 min.", "r²SCAN single point, 2 runs (20 atoms): 13 s (24 k-points) and 20 s (64 k-points) on 4 vCPUs (AMD EPYC).", "r²SCAN relaxation in a fixed cell, 2 runs (6 k-points, 5 steps): 5.2 min (79 atoms) and 6.2 min (80 atoms) on 4 vCPUs (Intel Xeon).", "r²SCAN relaxation in a fixed cell (79 atoms, 6 k-points, spin-polarised, 4 steps): 2.8 min on 16 vCPUs (Intel Xeon).", "r²SCAN single point, 5 runs (79 atoms): from 2.8 min (6 k-points, spin-polarised) to 8.9 min (16 k-points) on 4 vCPUs (Intel Xeon), summing to 29 min.", "Together these used 13 vCPU-hours.", "Its runs, timed or not, include those on the perfect crystal, but not any shared ones behind its element's energy.", "Besides those, the learned potential PET-OMat, relaxations with an atom of another element moved into the empty site: 7 min on 16 vCPUs (Intel Xeon), for 64 vacancies at once."]}}